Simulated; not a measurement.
{"title": "NH₃(g) + H* → NH₂* + H₂(g), at a surface Ga atom on GaN(10-10)", "sort": "exchange with a surface group", "process": "epitaxy on GaN from the vapour, or its doping, pretreatment or contamination", "equation": "NH₃(g) + H* → NH₂* + H₂(g)", "surface": "GaN(10-10): the unreconstructed m-plane. It is clean but for the reacting site. The site is two bonded surface atoms (Ga and N), which each bear H. The step takes place at the first of those two atoms. In the equation, * marks a group on the surface.", "molecules": ["ammonia"], "series": [{"series": "exchange with a surface group, as the reaction changes (crystal: GaN; face: (10-10); cover of the other sites: none; other atom's group: H; at a surface Ga atom)", "what_changes": "the reaction", "here": "NH₃(g) + H* → NH₂* + H₂(g)"}, {"series": "exchange with a surface group, as the crystal changes (reaction: NH₃(g) + H* → NH₂* + H₂(g); face: (10-10); cover of the other sites: none; other atom's group: H)", "what_changes": "the crystal", "here": "GaN, at a surface Ga atom"}, {"series": "exchange with a surface group, as the face changes (reaction: NH₃(g) + H* → NH₂* + H₂(g); crystal: GaN; cover of the other sites: none; other atom's group: H; at a surface Ga atom)", "what_changes": "the face", "here": "(10-10)"}], "method": {"slab": "The slab has 6 atomic layers, and was built at the bulk's r²SCAN+rVV10 lattice constants. Its lowest two layers are held, as is the underside's ending of H. The top's reconstruction and cover were chosen, and weren't tested against others. For this record DFT relaxed all but the 48 held atoms of the slab's 114 (Ga₄₈N₄₈H₁₈), in a periodic cell of 12.71 by 10.35 Å at 90° (1.32 nm²) that is 22.5 Å high.", "dft": "Plane-wave PAW DFT in our DFT code, with a cutoff of 510 eV (around which the plane waves fade out), a 2×2 mesh of k-points shifted from Γ by 0.5 and 0.5 of a step, Gaussian smearing of 0.02 eV and a dipole correction. Each gas is one molecule in a box, at the same cutoff. Structures were converged on r²SCAN+rVV10's own forces, to 0.03 eV/Å unless a doubt says otherwise, by our optimiser, in which a learned potential only chooses the next point. Each energy is then a single point with a search for lower electronic states, magnetic ones included. The values in HSE06-D3(BJ), rev-vdW-DF2, RPBE and ωB97M-V are such single points on r²SCAN+rVV10's structures, and not those methods' own minima or saddles. RPBE has no dispersion term, so can put a state that dispersion binds, as it does a large adsorbed molecule, far too high.", "search": "Paths were searched with the potential PET-MAD (PET-MAD-S 1.6, learned from r²SCAN without spin), with D3(BJ) added. From 1 choice of reacting atoms it relaxed 112 poses with the bonds half made, tried to climb from 16 of them to saddles, and drove the bonds from 10 other starts, and found 19 paths, repeats included. One of the lowest paths was then tried in DFT. Each saddle has a negative curvature in DFT, and was followed down on both sides. A lower path, or another reaction altogether, may exist. Any barrier between the gas and the path's start wasn't searched for in DFT.", "zero_point_terms": "They are harmonic, from the vibrations of 10 atoms at and around the reacting bonds, with all the others held. Each is for r²SCAN+rVV10's own states, and needn't suit a method whose value is between others.", "warnings": "The optimiser's points go through the program's interface for dynamics, which can warn of a trajectory's energy whenever the search jumps to an unrelated structure. A real change of electronic state at a given structure shows against its single point, and is then listed as a doubt."}, "known_errors": ["This sort of step hasn't been checked against measurements. Where 17 of our saddles' energies from the gas were set against experiments, mostly for small molecules on silicon and metals, r²SCAN+rVV10 was off by 0.38 eV on average (70% of their mean size), and too low in 16. On the same structures the error was 0.30 eV (55%) in rev-vdW-DF2, 0.28 eV (51%) in RPBE.", "In 94 random steps of this kind, a second search with two to four times the tries found a path more than 0.1 eV lower, or one with no barrier, in 6, where barriers averaged 1.0 eV. Six slower ones hadn't ended, and neither search can find a mechanism that wasn't among its routes.", "On our structures, mostly of non-metals, VASP's single points repeated 133 of r²SCAN+rVV10's barriers to 0.008 eV on average (1% of their mean size), and 159 reaction energies to 0.012 eV (1%). A finer k-mesh moved such values by under 0.01 eV on average (under 1%), and by 0.17 eV at most.", "Energies are electronic ones, extrapolated to no smearing, with no zero-point, thermal or entropy terms and no spin–orbit coupling. They hold for this slab and coverage, and the slab's size wasn't varied for this case."], "reacting_bonds": {"site_and_mechanism": "the molecule's H atom bonds to the surface group's H atom, and the rest of the molecule stays on the surface", "bonds_to_form": ["H116–H113"], "bonds_to_break": ["N115–H116", "Ga2–H113"], "pairs_that_the_search_drew_together": ["N115–Ga2"]}, "outcome": "One saddle was found on the path.", "values": [{"quantity": "barrier", "definition": "The energy of the saddle less that of the path's start.", "eV": {"r²SCAN+rVV10": 1.87, "HSE06-D3(BJ)": 1.94, "rev-vdW-DF2": 1.75, "RPBE": 1.67, "ωB97M-V": 1.9}, "agreement": "The slab's 4 methods with dispersion span 0.19 eV, or 10% of r²SCAN+rVV10's value.", "zero_point_term_to_add_eV": {"r²SCAN+rVV10": -0.18}}, {"quantity": "saddle's energy from the gas", "definition": "The energy of the saddle less that of the reactants apart. It's negative where the saddle lies below the gas's level.", "eV": {"r²SCAN+rVV10": 0.14, "HSE06-D3(BJ)": 0.22, "rev-vdW-DF2": 0.18, "RPBE": 0.59, "ωB97M-V": 0.2}, "agreement": "The slab's 4 methods with dispersion agree on the sign, and span 0.08 eV, or 57% of r²SCAN+rVV10's value. RPBE, without dispersion, has the same sign as r²SCAN+rVV10.", "zero_point_term_to_add_eV": {"r²SCAN+rVV10": -0.05}}, {"quantity": "reverse barrier", "definition": "The energy of the saddle less that of the path's end.", "eV": {"r²SCAN+rVV10": 0.55, "HSE06-D3(BJ)": 0.54, "rev-vdW-DF2": 0.56, "RPBE": 0.54, "ωB97M-V": 0.55}, "agreement": "The slab's 4 methods with dispersion span 0.02 eV, or 4% of r²SCAN+rVV10's value.", "zero_point_term_to_add_eV": {"r²SCAN+rVV10": -0.02}}, {"quantity": "adsorption energy", "definition": "The energy of the path's start less that of the reactants apart. It's negative where the gas binds, before it reacts. Only places near the reacting sites were searched.", "eV": {"r²SCAN+rVV10": -1.73, "HSE06-D3(BJ)": -1.72, "rev-vdW-DF2": -1.57, "RPBE": -1.08, "ωB97M-V": -1.7}, "agreement": "The slab's 4 methods with dispersion agree on the sign, and span 0.16 eV, or 9% of r²SCAN+rVV10's value. RPBE, without dispersion, has the same sign as r²SCAN+rVV10.", "zero_point_term_to_add_eV": {"r²SCAN+rVV10": 0.12}}, {"quantity": "reaction energy", "definition": "The energy of the products apart less that of the reactants apart. It's negative where the step releases energy. The surface after was relaxed from this path's end, and may not be in its lowest form.", "eV": {"r²SCAN+rVV10": -0.26, "HSE06-D3(BJ)": -0.14, "rev-vdW-DF2": -0.27, "RPBE": 0.0, "ωB97M-V": -0.18}, "agreement": "The slab's 4 methods with dispersion agree on the sign, and span 0.13 eV, or 50% of r²SCAN+rVV10's value.", "zero_point_term_to_add_eV": {"r²SCAN+rVV10": -0.13}}, {"quantity": "reaction energy before anything leaves", "definition": "The energy of the path's end less that of the reactants apart.", "eV": {"r²SCAN+rVV10": -0.41, "HSE06-D3(BJ)": -0.32, "rev-vdW-DF2": -0.38, "RPBE": 0.05, "ωB97M-V": -0.35}, "agreement": "The slab's 4 methods with dispersion agree on the sign, and span 0.09 eV, or 22% of r²SCAN+rVV10's value. RPBE, without dispersion, has the opposite sign to r²SCAN+rVV10.", "zero_point_term_to_add_eV": {"r²SCAN+rVV10": -0.03}}, {"quantity": "desorption energy of what leaves", "definition": "The energy of the products apart less that of the path's end. It includes the surface's relaxation afterwards, and no barrier to it was searched for.", "eV": {"r²SCAN+rVV10": 0.15, "HSE06-D3(BJ)": 0.18, "rev-vdW-DF2": 0.1, "RPBE": -0.05, "ωB97M-V": 0.17}, "agreement": "The slab's 4 methods with dispersion agree on the sign, and span 0.08 eV, or 53% of r²SCAN+rVV10's value. RPBE, without dispersion, has the opposite sign to r²SCAN+rVV10.", "zero_point_term_to_add_eV": {"r²SCAN+rVV10": -0.09}}], "rate_constants": {"about": "log₁₀ of rates in s⁻¹ over one saddle at one site, by harmonic transition-state theory. Each takes its method's energies, and r²SCAN+rVV10's quantum vibrations of the atoms that the zero-point terms cover, with those under 50 cm⁻¹ raised to that. The spread is that of the methods with dispersion. It isn't the whole error, since tunnelling, other paths, anharmonic motion and the other atoms' entropy are left out. None is given where a barrier is too low for the theory, or from a molecule that the method binds by under 3kT. They haven't been checked against measurements, and aren't rates of growth or etching.", "tables": [{"of": "From the gas over the saddle. It's for a free site and an ideal gas at 1 Torr, and holds while adsorbed molecules mostly desorb again. None is given where they would mostly fill the site.", "rates": [{"celsius": 700, "log10_per_second": {"r²SCAN+rVV10": 2.6, "HSE06-D3(BJ)": 2.1, "rev-vdW-DF2": 2.3, "RPBE": 0.3, "ωB97M-V": 2.3}, "spread_in_decades": 0.5}, {"celsius": 900, "log10_per_second": {"r²SCAN+rVV10": 2.8, "HSE06-D3(BJ)": 2.5, "rev-vdW-DF2": 2.6, "RPBE": 0.9, "ωB97M-V": 2.5}, "spread_in_decades": 0.3}, {"celsius": 1100, "log10_per_second": {"r²SCAN+rVV10": 3.0, "HSE06-D3(BJ)": 2.7, "rev-vdW-DF2": 2.8, "RPBE": 1.4, "ωB97M-V": 2.8}, "spread_in_decades": 0.3}]}, {"of": "From the path's start over the saddle. The molecule can desorb instead, so this doesn't rank gases by how readily they react.", "rates": [{"celsius": 700, "log10_per_second": {"r²SCAN+rVV10": 5.0, "HSE06-D3(BJ)": 4.7, "rev-vdW-DF2": 5.6, "RPBE": 6.1, "ωB97M-V": 4.9}, "spread_in_decades": 0.9}, {"celsius": 900, "log10_per_second": {"r²SCAN+rVV10": 6.7, "HSE06-D3(BJ)": 6.4, "rev-vdW-DF2": 7.2, "RPBE": 7.5, "ωB97M-V": 6.5}, "spread_in_decades": 0.8}, {"celsius": 1100, "log10_per_second": {"r²SCAN+rVV10": 7.8, "HSE06-D3(BJ)": 7.6, "rev-vdW-DF2": 8.2, "RPBE": 8.6, "ωB97M-V": 7.7}, "spread_in_decades": 0.6}]}]}, "states": {"about": "All of these are r²SCAN+rVV10's, unless a key names another method. An atom's number is its place in the cell, and a bonded neighbour is any atom within about 1.3 times the sum of the covalent radii, which at a saddle can be a mere contact. Energies count from the surface before the step, with any arriving gas far away. An imaginary wavenumber is from DFT's curvature along a direction that the optimiser's model gave, so its size is a lower limit. Stiff vibrations are the harmonic ones above 1300 cm⁻¹, of the atoms around the reacting bonds alone. A slab's gap and edges are those of the whole thin slab at its k-points, surface states and underside included, so they aren't the material's own. Those points omit Γ, so they can overstate even the slab's gap, and serve only to compare states. Where a molecule has no bound empty level, its LUMO is a state of its box. The dipole is the whole cell's, and is positive where its positive end is on top.", "in_order": [{"state": "the surface before the step", "is": "a minimum", "lengths_Å": {"Ga2–H113": 1.55}, "stiff_vibrations_per_cm": [1987, 3454], "bonded_neighbours_Å": {"Ga2": "H113 1.55, N23 1.97, N22 1.97, N6 1.98", "H113": "Ga2 1.55"}, "bader_charges_e": {"Ga2": 1.51, "H113": -0.38}, "gap_eV": {"r²SCAN+rVV10": 2.69, "HSE06-D3(BJ)": 3.51}, "band_edges_from_the_vacuum_eV": {"r²SCAN+rVV10": {"highest_filled": -5.86, "lowest_empty": -3.17}, "HSE06-D3(BJ)": {"highest_filled": -6.27, "lowest_empty": -2.76}}, "dipole_e_Å": 0.17}, {"state": "the arriving gas", "is": "a molecule of NH₃", "lengths_Å": {"N115–H116": 1.01}, "stiff_vibrations_per_cm": [1670, 1671, 3473, 3592, 3595], "bonded_neighbours_Å": {"N115": "H116 1.01, H117 1.01, H118 1.01", "H116": "N115 1.01"}, "bader_charges_e": {"N115": -1.05, "H116": 0.35}, "homo_lumo_gap_eV": {"r²SCAN+rVV10": 6.23, "HSE06-D3(BJ)": 6.76}}, {"state": "the path's start", "is": "a minimum", "energy_eV": -1.73, "lengths_Å": {"H116–H113": 2.22, "N115–H116": 1.02, "Ga2–H113": 1.56, "N115–Ga2": 3.58}, "stiff_vibrations_per_cm": [1612, 1668, 1902, 2971, 3457, 3461, 3561], "bonded_neighbours_Å": {"Ga2": "H113 1.56, N23 1.95, N22 1.96, N6 1.98", "H113": "Ga2 1.56", "N115": "H117 1.01, H116 1.02, H118 1.05, Ga3 2.04", "H116": "N115 1.02"}, "bader_charges_e": {"Ga2": 1.53, "H113": -0.42, "N115": -1.2, "H116": 0.42, "sum over the atoms from the gas": 0.11}, "gap_eV": {"r²SCAN+rVV10": 2.63, "HSE06-D3(BJ)": 3.47}, "dipole_e_Å": 0.64, "other_bonds_since_the_reactants": "Ga3–N115 formed"}, {"state": "the saddle", "is": "a saddle", "energy_eV": 0.14, "lengths_Å": {"H116–H113": 0.76, "N115–H116": 2.41, "Ga2–H113": 2.34, "N115–Ga2": 2.94}, "angles_deg": {"N115–H116–H113": 165, "Ga2–H113–H116": 74}, "imaginary_wavenumber_per_cm": 146, "stiff_vibrations_per_cm": [1553, 3457, 3465, 3558, 4081], "bonded_neighbours_Å": {"Ga2": "N23 1.86, N22 1.91, N6 1.91", "H113": "H116 0.76", "N115": "H117 1.01, H118 1.02, Ga3 1.90", "H116": "H113 0.76"}, "bader_charges_e": {"Ga2": 1.66, "H113": -0.04, "N115": -1.28, "H116": 0.04}, "gap_eV": {"r²SCAN+rVV10": 2.36, "HSE06-D3(BJ)": 3.2}, "dipole_e_Å": 0.43, "other_bonds_since_the_reactants": "Ga3–N115 formed"}, {"state": "the path's end", "is": "a minimum", "energy_eV": -0.41, "lengths_Å": {"H116–H113": 0.76, "N115–H116": 4.84, "Ga2–H113": 4.03, "N115–Ga2": 2.03}, "stiff_vibrations_per_cm": [1559, 3442, 3456, 3539, 4179], "bonded_neighbours_Å": {"Ga2": "N23 1.91, N6 1.95, N22 1.96, N115 2.03", "H113": "H116 0.76", "N115": "H117 1.02, H118 1.02, Ga2 2.03, Ga3 2.15", "H116": "H113 0.76"}, "bader_charges_e": {"Ga2": 1.68, "H113": -0.05, "N115": -1.27, "H116": 0.05}, "gap_eV": {"r²SCAN+rVV10": 2.56, "HSE06-D3(BJ)": 3.39}, "dipole_e_Å": 0.61, "other_bonds_since_the_reactants": "Ga3–N115 formed"}, {"state": "the surface after the step", "is": "a minimum", "lengths_Å": {"N115–Ga2": 2.02}, "stiff_vibrations_per_cm": [1560, 3439, 3456, 3540], "bonded_neighbours_Å": {"Ga2": "N23 1.91, N6 1.95, N22 1.97, N115 2.02", "N115": "H117 1.02, H118 1.02, Ga2 2.02, Ga3 2.16"}, "bader_charges_e": {"Ga2": 1.68, "N115": -1.27}, "gap_eV": {"r²SCAN+rVV10": 2.52, "HSE06-D3(BJ)": 3.35}, "band_edges_from_the_vacuum_eV": {"r²SCAN+rVV10": {"highest_filled": -5.25, "lowest_empty": -2.73}, "HSE06-D3(BJ)": {"highest_filled": -5.68, "lowest_empty": -2.33}}, "dipole_e_Å": 0.55, "other_bonds_since_the_reactants": "Ga3–N115 formed"}, {"state": "the leaving gas", "is": "a molecule of H₂", "lengths_Å": {"H116–H113": 0.74}, "stiff_vibrations_per_cm": [4430], "bonded_neighbours_Å": {"H113": "H116 0.74", "H116": "H113 0.74"}, "bader_charges_e": {"H113": 0.0, "H116": 0.0}, "homo_lumo_gap_eV": {"r²SCAN+rVV10": 10.91, "HSE06-D3(BJ)": 11.49}}]}, "structures": {"about": "Positions in Å of the reacting groups and the atoms that hold them, with the vacuum along +z. The slab is periodic in its plane, so two bonded atoms may be printed a cell apart. The minima and saddles are r²SCAN+rVV10's.", "the path's start": "Ga2 4.78 2.53 14.00; Ga3 7.92 2.66 13.85; N6 4.77 4.50 13.85; N22 3.20 1.93 13.00; N23 6.34 1.94 12.99; H113 4.81 2.14 15.51; N115 7.85 1.64 15.61; H116 6.93 1.77 16.05; H117 8.56 1.87 16.29; H118 7.93 0.65 15.31", "the saddle": "Ga2 4.85 2.56 13.74; Ga3 7.88 2.66 13.99; N6 4.78 4.47 13.89; N22 3.20 1.92 13.02; N23 6.37 1.91 12.90; H113 3.93 2.01 15.83; N115 7.07 2.09 15.61; H116 4.68 2.01 15.92; H117 7.37 2.57 16.44; H118 7.17 1.09 15.78", "the path's end": "Ga2 4.93 2.54 13.89; Ga3 7.78 2.66 13.89; N6 4.78 4.48 13.86; N22 3.24 1.94 13.08; N23 6.36 1.89 12.80; H113 1.54 1.87 15.97; N115 6.28 2.25 15.37; H116 1.56 1.19 15.63; H117 6.27 2.82 16.21; H118 6.28 1.27 15.68"}, "run_times": ["relaxations with the learned potential PET-MAD and D3(BJ) (114 atoms): 31 s on 8 vCPUs (Intel Xeon).", "search for the step's paths with the learned potential PET-MAD and D3(BJ) (118 atoms): 3,164 s on 16 vCPUs (AMD EPYC).", "r²SCAN+rVV10 relaxation in our DFT code, with the learned potential PET-MAD choosing the steps, 5 runs (114 to 118 atoms): 58 to 243 s each on 16 vCPUs (AMD EPYC, AMD EPYC 9755, Intel Xeon, Intel Xeon 6975P-C).", "r²SCAN+rVV10 single point in our DFT code, with a search for lower electronic states, 8 runs (114 to 118 atoms): 95 to 340 s each on 16 vCPUs (AMD EPYC, Intel Xeon).", "r²SCAN+rVV10 relaxation of a molecule in our DFT code, with the learned potential PET-MAD choosing the steps, 2 runs (2 to 4 atoms): 12 to 62 s each on 8 vCPUs (AMD EPYC, Intel Xeon).", "r²SCAN+rVV10 single point of a molecule in our DFT code, with a search for lower electronic states, 2 runs (2 to 4 atoms): 13 to 37 s each on 8 vCPUs (AMD EPYC, Intel Xeon).", "r²SCAN+rVV10 search for saddles and their ends in our DFT code, with the learned potential PET-MAD choosing the steps (118 atoms): 747 s on 16 vCPUs (Intel Xeon 6975P-C).", "rev-vdW-DF2 single point of a molecule in our DFT code, with a search for lower electronic states, 2 runs (2 to 4 atoms): 10 to 24 s each on 8 vCPUs (AMD EPYC, Intel Xeon).", "RPBE single point of a molecule in our DFT code, with a search for lower electronic states, 2 runs (2 to 4 atoms): 6 to 18 s each on 8 vCPUs (AMD EPYC, Intel Xeon).", "HSE06-D3(BJ) single point of a molecule in our DFT code, with a search for lower electronic states, 2 runs (2 to 4 atoms): 11 to 22 s each on 8 vCPUs (AMD EPYC, Intel Xeon).", "ωB97M-V single point of a molecule in our DFT code, with a search for lower electronic states, 2 runs (2 to 4 atoms): 32 to 70 s each on 8 vCPUs (AMD EPYC, Intel Xeon).", "rev-vdW-DF2 single point in our DFT code, with a search for lower electronic states (114 atoms): 84 s on 16 vCPUs (AMD EPYC).", "RPBE single point in our DFT code, with a search for lower electronic states (114 atoms): 87 s on 16 vCPUs (AMD EPYC).", "HSE06-D3(BJ) single point in our DFT code, with a search for lower electronic states (114 atoms): 21 s on one H200.", "ωB97M-V single point in our DFT code, with a search for lower electronic states (114 atoms): 54 s on one H200.", "rev-vdW-DF2 single points on 4 structures in our DFT code, with a search for lower electronic states (118 atoms): 455 s on 16 vCPUs (Intel Xeon).", "RPBE single points on 4 structures in our DFT code, with a search for lower electronic states (118 atoms): 213 s on 16 vCPUs (AMD EPYC).", "HSE06-D3(BJ) single points on 4 structures in our DFT code, with a search for lower electronic states (118 atoms): 3,649 s on 16 vCPUs (Intel Xeon).", "ωB97M-V single points on 4 structures in our DFT code, with a search for lower electronic states (118 atoms): 10,170 s on 16 vCPUs (AMD EPYC).", "r²SCAN+rVV10 force constants by finite differences in our DFT code, 5 runs (114 to 118 atoms): 700 to 2,415 s each on 16 vCPUs (AMD EPYC, Intel Xeon).", "r²SCAN+rVV10 force constants by finite differences in our DFT code, 2 runs (2 to 4 atoms): 40 to 53 s each on 8 vCPUs (AMD EPYC, Intel Xeon)."]}